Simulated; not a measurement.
{"molecule": "SO2Cl", "what": "The cross section and rate for the ionisation of chlorodioxosulfur by electrons, with its polarisability, in the gas", "formula": "ClO2S", "about": "Each species is calculated as one molecule in vacuum, in its lowest form found. Molecules are chosen to fill series, and some have never been made.", "series": ["The ions of MO2Cl, in the gas", "The ions of SO2X, in the gas", "The ions of SOₙCl, in the gas", "The ions of SO2Clₙ, in the gas"], "method": {"structure": "The lowest form found of the neutral, a doublet, from starts that the learned potential OrbMol-v2 proposed. It was relaxed in ωB97X-D3(BJ), in PySCF.", "cross_section": "The binary-encounter-Bethe (BEB) model of Kim and Rudd (Phys. Rev. A 50, 3954), a formula with no fitted constant, on the binding and kinetic energies of Hartree–Fock orbitals from PySCF 2.15.1. Those are in def2-TZVP. The level with the largest share (94%) of the orbital that ωB97X-D3(BJ)'s ion lacks is moved to ωB97M-V's vertical ionisation energy, as is any that lies above that, and the others keep Hartree–Fock's energies, which are often too deep. The rates depend strongly on those levels, so they're rougher than the peak. It's the total over all the ions that a collision gives, but leaves out excitation followed by autoionisation. Orbitals of like energies are listed together. Atoms beyond Ne have that basis uncontracted, and SBKJC core potentials, after Huo and Kim (Chem. Phys. Lett. 319, 576). Ionisation from those cores is left out.", "on_G₀W₀'s_levels": "The same sum, on ωB97X-D3(BJ)'s orbitals in that basis, with their binding energies from PySCF's G₀W₀ (density-fitted, by analytic continuation), and with no level moved. Each estimates a band of the photoelectron spectrum, without spin–orbit coupling, though beyond about 20 eV a real band often breaks up into satellites. Levels that DFT puts deeper than 40 eV only keep DFT's energies, and are marked so. A level's make-up is Löwdin's, in the free atoms' orbitals. Each spin has levels of its own, which only roughly stand for the ion's multiplets.", "dipole_and_polarisability": "ωB97M-V without its VV10 term, in PySCF, with all electrons in x2c-TZVPPall and diffuse functions. The polarisability is the electronic part alone, from the dipole in small static fields."}, "checks_against_measurements": ["On 13 measured peak cross sections of main-group molecules (etchants, CO2 and halides of Si, Ga, Ge and Sn), BEB on Hartree–Fock's levels is off by a mean of 1.54 Å² (20.6%), and it misses the limits that were set beforehand (20% in values, 50% in their differences, and 85% of those with the right sign). Its mean signed error is -9.8%, and its largest is 3.71 Å². Its differences between related molecules are 38% off, and 10 of the 11 that are clearly not zero have the right sign. On those 13, BEB on G₀W₀'s levels is off by 22.7%, and misses the limits too. On 7 more (alcohols, oxides of nitrogen and C2H2), which are too few to judge, the two are off by 12.5% and 20.6%, or 16.1% and 19.5% with a rough value for SiMe4.", "The rates, and the cross sections away from the peak, aren't checked.", "On 240 measured photoelectron bands up to 20 eV, of 50 small closed-shell molecules with no metal (matched in order), G₀W₀ is off by a mean of 0.24 eV (1.6%) and at most 1.0 eV, which passes the limit of 3% that was set beforehand. On 58 measured first bands of closed shells, many with heavy atoms, G₀W₀ is off by a mean of 0.15 eV (1.3%) and at most 0.5 eV, which passes the limit of 3% that was set beforehand. Radicals' aren't checked.", "On 16 measured polarisabilities (of hydrides, halides, three metallocenes and OsO4), ωB97M-V is off by a mean of 0.31 Å³ (3.6%), which passes the limit of 6% that was set beforehand, as do its trends. It had no case like this one, so this counts as unchecked."], "vertical_ionisation_energy_eV": {"ωB97M-V": 11.05, "PBE0-D3(BJ)": 11.17, "r²SCAN-D4": 11.05, "B2GP-PLYP-D3(BJ)": 10.97, "CCSD(T)": 10.89}, "Hartree–Fock_orbitals_[binding_eV,kinetic_eV,electrons]": [[12.7, 44.7, 1, "moved to the ionisation energy"], [13.6, 37.8, 2], [13.8, 55.3, 1], [13.9, 26.8, 1], [14.2, 30.5, 1], [14.7, 49.3, 1], [15.4, 50.9, 1], [15.4, 58.8, 1], [15.8, 50.9, 1], [16.2, 55.5, 1], [18.0, 36.3, 1], [18.7, 59.4, 1], [19.4, 41.2, 1], [19.6, 61.6, 1], [19.8, 44.8, 1], [19.9, 36.7, 1], [23.1, 48.7, 1], [24.7, 43.8, 1], [31.2, 17.7, 1], [32.1, 18.0, 1], [37.9, 72.0, 1], [38.8, 74.3, 1], [41.2, 54.8, 2], [561.3, 794.5, 4]], "BEB_cross_section_Å²": {"12 eV": 0.0398, "15 eV": 0.336, "20 eV": 1.64, "30 eV": 4.13, "50 eV": 6.58, "70 eV": 7.39, "100 eV": 7.53, "200 eV": 6.34, "500 eV": 3.89, "1000 eV": 2.39}, "its_peak": {"eV": 90, "Å²": 7.56}, "BEB_rate_coefficient_for_Maxwellian_electrons_m³_per_s": {"kT = 2 eV": {"value": 5.5e-17, "with_the_methods'_highest_and_lowest_ionisation_energies": [5.3e-17, 5.7e-17]}, "kT = 3 eV": {"value": 6.6e-16, "with_the_methods'_highest_and_lowest_ionisation_energies": [6.4e-16, 6.7e-16]}, "kT = 5 eV": {"value": 5.9e-15, "with_the_methods'_highest_and_lowest_ionisation_energies": [5.8e-15, 6e-15]}, "kT = 10 eV": {"value": 4e-14, "with_the_methods'_highest_and_lowest_ionisation_energies": [3.9e-14, 4e-14]}}, "on_G₀W₀'s_levels": {"G₀W₀_levels_[binding_eV,kinetic_eV,electrons,make-up]": [[11.2, 48.1, 1, "40% O 2p, 25% Cl 3p"], [12.6, 44.0, 2, "58% Cl 3p, 41% O 2p"], [13.1, 29.7, 2, "86% Cl 3p"], [13.1, 61.0, 1, "94% O 2p"], [13.7, 50.8, 1, "64% O 2p, 31% Cl 3p"], [13.8, 59.7, 1, "84% O 2p"], [14.2, 48.6, 2, "62% O 2p, 34% Cl 3p"], [14.4, 50.5, 1, "71% O 2p, 26% Cl 3p"], [16.8, 37.6, 1, "49% O 2p, 41% S 3p"], [16.9, 61.1, 1, "68% O 2p"], [17.3, 62.5, 1, "70% O 2p"], [17.6, 42.4, 2, "47% O 2p, 31% S 3p"], [17.9, 36.7, 1, "38% O 2p, 32% S 3p"], [20.7, 47.5, 1, "27% O 2s, 23% O 2p"], [21.4, 45.0, 1, "25% O 2s, 24% S 3s"], [27.0, 18.7, 2, "76% Cl 3s"], [32.7, 74.0, 2, "68% O 2s, 25% S 3p"], [35.3, 52.3, 2, "52% O 2s, 31% S 3s"], [524.7, 793.8, 4, "100% O 1s", "DFT's"]], "BEB_cross_section_Å²": {"12 eV": 0.0312, "15 eV": 0.592, "20 eV": 2.28, "30 eV": 5.1, "50 eV": 7.79, "70 eV": 8.6, "100 eV": 8.66, "200 eV": 7.19, "500 eV": 4.36, "1000 eV": 2.67}, "its_peak": {"eV": 86, "Å²": 8.72}, "BEB_rate_coefficient_for_Maxwellian_electrons_m³_per_s": {"kT = 2 eV": 8e-17, "kT = 3 eV": 9.3e-16, "kT = 5 eV": 7.8e-15, "kT = 10 eV": 4.9e-14}, "agreement": "Its first level, at 11.19 eV, is 1% above ωB97M-V's vertical ionisation energy. Its peak is 15% above that on Hartree–Fock's levels, and its rate at kT = 3 eV is 41% above theirs."}, "in_ωB97M-V": {"dipole_moment_D": 1.45, "mean_polarisability_Å³": 6.59}, "atoms_in_ωB97X-D3(BJ)_Å": "S 0.000 0.000 0.000; O 0.961 -0.851 -0.639; O 0.202 1.413 0.137; Cl -0.379 -0.771 1.875", "run_times": ["ωB97X-D3(BJ) relaxations of a neutral species, with its vibrations, and its single points in four functionals and with spin–orbit coupling, and its ions at that structure, its Hartree–Fock orbitals and its dipole in small fields, in PySCF (4 atoms): 203 s on 4 vCPUs (AMD EPYC).", "ωB97X-D3(BJ) single points of a neutral and its cation, with the neutral's Hartree–Fock orbitals and G0W0 levels, in PySCF (4 atoms): 35 s on 4 vCPUs (AMD EPYC)."]}